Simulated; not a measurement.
{"formula": "Zr5Sn3Si", "space_group": "P6_3/mcm", "property": "phonon spectrum", "method": {"name": "harmonic phonons by finite displacements in r²SCAN", "program": "The DFT code for the forces and phonopy 4.13 for the interpolation, with our own scripts for the force constants and sums", "known_error": "In our tests on crystals that r²SCAN makes metals without moments, the entropy at 298 K was typically 2% from the measured one and at worst 13% too low (13 crystals), the highest optical frequency at Γ, without any longitudinal shift, typically 4% and at worst 14% (14), and the zone's boundary wasn't tested."}, "notes": ["The force constants are from frozen waves at 4 distinct wavevectors, on a superlattice that is at least 11 Å across.", "The electrons are smeared by 0.15 eV, which weakens any anomaly that comes from the Fermi surface.", "The sums over the modes are given whether or not the crystal survives to each temperature, and leave out anharmonicity, thermal expansion and the electrons' part.", "The k-points can move a metal's low modes far: in our tests a denser mesh raised one by half in one metal, and made a large imaginary one real in another.", "An instability that the Fermi surface causes between the calculated wavevectors could be missed, as could a weak one to a uniform strain.", "The Debye temperature is that of a Debye spectrum with the same mean frequency, and can lie far from the usual one, which rests on the sound waves.", "The dispersion's lines are in the reciprocal axes of the conventional cell, and run from Γ up to the wave that doubles the primitive cell. A point with * is interpolated, which is least sure for the lowest branches, and can make a real mode imaginary.", "The values leave out spin–orbit coupling."], "structure": {"cell": {"a": 8.677, "c": 5.875}, "sites": [["Zr", "4d", "1/3", "2/3", 0], ["Zr", "6g", 0.2575, 0, 0.25], ["Sn", "6g", 0.6051, 0, 0.25], ["Si", "2b", 0, 0, 0]], "relaxed_in": "r²SCAN", "starting_structure": "a calculated one from the Materials Project"}, "values": {"has_imaginary_modes": false, "highest_frequency_cm-1": 368, "optical_frequencies_at_gamma_cm-1": [69, 86, 86, 89, 89, 99, 99, 104, 104, 108, 118, 123, 130, 132, 135, 135, 136, 136, 137, 143, 143, 152, 154, 154, 156, 169, 169, 173, 173, 174, 177, 180, 180, 182, 183, 183, 188, 188, 195, 195, 198, 200, 200, 245, 248, 314, 339, 348, 348, 367, 367], "frequencies_at_zone_boundary_cm-1": {"M": [54, 64, 66, 68, 78, 87, 92, 93, 94, 96, 96, 97, 100, 109, 112, 126, 126, 127, 138, 141, 142, 145, 145, 146, 147, 151, 154, 157, 163, 165, 166, 167, 169, 171, 172, 176, 180, 184, 185, 188, 191, 193, 198, 201, 202, 203, 248, 248, 314, 334, 346, 349, 365, 368], "L": [73, 73, 89, 89, 91, 91, 91, 91, 100, 100, 103, 103, 108, 108, 120, 120, 121, 121, 130, 130, 135, 135, 142, 142, 158, 158, 162, 162, 163, 163, 166, 166, 173, 173, 177, 177, 184, 184, 186, 186, 190, 190, 196, 196, 202, 202, 205, 205, 321, 321, 354, 354, 356, 356], "A": [83, 83, 84, 84, 84, 84, 96, 96, 96, 96, 108, 108, 117, 117, 125, 125, 125, 125, 128, 128, 128, 128, 130, 130, 153, 153, 153, 153, 163, 163, 170, 170, 170, 170, 181, 181, 188, 188, 192, 192, 192, 192, 196, 196, 196, 196, 207, 207, 322, 322, 355, 355, 355, 355]}, "dispersion_cm-1": {"(ζ, 0, 0)": {"ζ = 0": [0, 0, 0, 69, 86, 86, 89, 89, 99, 99, 104, 104, 108, 118, 123, 130, 132, 135, 135, 136, 136, 137, 143, 143, 152, 154, 154, 156, 169, 169, 173, 173, 174, 177, 179, 179, 182, 183, 183, 187, 187, 195, 195, 198, 200, 200, 245, 248, 313, 339, 348, 348, 367, 367], "ζ = 1/4*": [34, 36, 60, 65, 82, 86, 87, 91, 91, 94, 103, 106, 109, 110, 120, 126, 126, 129, 137, 138, 142, 144, 146, 146, 150, 154, 155, 155, 158, 167, 169, 170, 170, 176, 177, 178, 181, 185, 187, 187, 189, 195, 196, 197, 201, 202, 246, 249, 314, 337, 347, 349, 366, 368], "ζ = 1/2": [54, 64, 66, 68, 78, 87, 92, 93, 94, 96, 96, 97, 100, 109, 112, 126, 126, 127, 138, 141, 142, 145, 145, 146, 147, 151, 154, 157, 163, 165, 166, 167, 169, 171, 172, 176, 180, 184, 185, 188, 191, 193, 198, 201, 202, 203, 248, 248, 314, 334, 346, 349, 365, 368]}, "(ζ, ζ, 0)": {"ζ = 0": [0, 0, 0, 69, 86, 86, 89, 89, 99, 99, 104, 104, 108, 118, 123, 130, 132, 135, 135, 136, 136, 137, 143, 143, 152, 154, 154, 156, 169, 169, 173, 173, 174, 177, 179, 179, 182, 183, 183, 187, 187, 195, 195, 198, 200, 200, 245, 248, 313, 339, 348, 348, 367, 367], "ζ = 1/3*": [62, 72, 72, 74, 75, 83, 83, 87, 87, 92, 95, 95, 112, 112, 117, 128, 131, 132, 132, 137, 139, 139, 145, 145, 150, 150, 156, 156, 157, 160, 169, 169, 170, 175, 176, 176, 179, 180, 180, 193, 193, 196, 196, 198, 198, 206, 248, 248, 314, 334, 348, 348, 367, 367], "ζ = 1/2": [54, 64, 66, 68, 78, 87, 92, 93, 94, 96, 96, 97, 100, 109, 112, 126, 126, 127, 138, 141, 142, 145, 145, 146, 147, 151, 154, 157, 163, 165, 166, 167, 169, 171, 172, 176, 180, 184, 185, 188, 191, 193, 198, 201, 202, 203, 248, 248, 314, 334, 346, 349, 365, 368]}, "(0, 0, ζ)": {"ζ = 0": [0, 0, 0, 69, 86, 86, 89, 89, 99, 99, 104, 104, 108, 118, 123, 130, 132, 135, 135, 136, 136, 137, 143, 143, 152, 154, 154, 156, 169, 169, 173, 173, 174, 177, 179, 179, 182, 183, 183, 187, 187, 195, 195, 198, 200, 200, 245, 248, 313, 339, 348, 348, 367, 367], "ζ = 1/4*": [47, 47, 69, 75, 88, 88, 93, 93, 99, 99, 108, 110, 114, 114, 114, 115, 128, 128, 132, 135, 135, 139, 139, 147, 150, 150, 150, 157, 165, 165, 166, 166, 174, 174, 178, 178, 188, 188, 189, 189, 189, 194, 194, 196, 200, 200, 226, 234, 315, 333, 349, 349, 363, 363], "ζ = 1/2": [83, 83, 84, 84, 84, 84, 96, 96, 96, 96, 108, 108, 117, 117, 125, 125, 125, 125, 128, 128, 128, 128, 130, 130, 153, 153, 153, 153, 163, 163, 170, 170, 170, 170, 181, 181, 188, 188, 192, 192, 192, 192, 196, 196, 196, 196, 207, 207, 322, 322, 355, 355, 355, 355]}}, "density_of_states": {"bin_width_cm-1": 20, "percent_of_modes": [0, 0, 1, 4, 13, 9, 13, 11, 14, 16, 4, 1, 1, 0, 0, 2, 2, 5, 3]}, "mean_frequency_cm-1": 167, "mean_frequency_by_element_cm-1": {"Zr": 158, "Sn": 133, "Si": 310}, "debye_temperature_of_the_mean_frequency_K": 320, "widest_gap_cm-1": 64, "branch_groups": [{"branches": 48, "range_cm-1": [0, 249], "kinetic_energy_percent": {"Zr": 61, "Sn": 37}}, {"branches": 2, "range_cm-1": [313, 339], "kinetic_energy_percent": {"Si": 81, "Zr": 18}}, {"branches": 4, "range_cm-1": [346, 368], "kinetic_energy_percent": {"Si": 86, "Zr": 14}}], "zero_point_energy_meV_per_atom": 31.0, "vibrational_free_energy_meV_per_atom": {"50 K": 31, "100 K": 27, "200 K": 8, "298 K": -22, "600 K": -156, "1000 K": -393}, "vibrational_entropy_J_per_K_mol_atoms": {"50 K": 3.0, "100 K": 11.1, "200 K": 24.5, "298 K": 33.6, "600 K": 50.4, "1000 K": 63.0}, "isochoric_heat_capacity_J_per_K_mol_atoms": {"50 K": 7.2, "100 K": 16.0, "200 K": 21.9, "298 K": 23.4, "600 K": 24.6, "1000 K": 24.8}, "isochoric_specific_heat_at_298_K_J_per_g_K": 0.251, "mean_on_site_force_constant_N_per_m": {"Zr": 149, "Sn": 137, "Si": 171}, "rms_displacement_along_one_axis_at_298_K_Å": {"Zr": 0.071, "Sn": 0.072, "Si": 0.08}, "rms_displacement_along_one_axis_at_0_K_Å": {"Zr": 0.037, "Sn": 0.035, "Si": 0.049}, "rms_displacement_by_axis_at_298_K_Å": {"Zr": {"c": 0.071, "perpendicular to c": 0.071}, "Sn": {"c": 0.08, "perpendicular to c": 0.068}, "Si": {"c": 0.095, "perpendicular to c": 0.071}}}, "ground_state": {"method": "r²SCAN", "program": "dft", "energy_above_hull_meV_per_atom": 0, "magnetic_order": "none"}, "notes_on_the_results": {"notes": ["The zone's boundary is listed only where a wave doubles the cell. The softest mode there has 55% of its kinetic energy on Zr and 35% on Sn, and moves the atoms mostly perpendicular to c."]}, "run_times": {"this_property": ["r²SCAN single point, 30 runs: from 14 s (18 atoms, 360 k-points) to 4.0 min (36 atoms, 180 k-points) on 16 vCPUs (AMD EPYC), summing to 66 min.", "phonopy, phonon spectrum and thermal properties from given force constants (18 atoms): 2 s on 4 vCPUs (AMD EPYC).", "phonopy, phonon density of states from given force constants (18 atoms): 2 s on 4 vCPUs (AMD EPYC).", "phonopy, phonon dispersion from given force constants (18 atoms): 2 s on 4 vCPUs (AMD EPYC).", "Together these used 18 vCPU-hours."]}}